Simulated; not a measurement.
{"formula": "Pb2O(SeO4)", "space_group": "C2/m", "property": "electronic permittivity and Born charges", "method": {"name": "HSE06 perturbation theory, with the ions held, on the structure from r²SCAN", "program": "dft", "known_error": "In our tests of HSE06 on 19 crystals without moments, the electronic permittivity was typically 2% from the measured one, and at worst 35% too low."}, "notes": ["The indices and the reflectance, at normal incidence, hold well below the gap and above the vibrations, and the polarisability is by Clausius and Mossotti's relation. A single permittivity is a mean over directions, and the single index and the reflectance follow from the mean electronic permittivity. The principal indices are listed lowest first, and the birefringence is their spread.", "Tensors have x along a and y in the plane of a and b, and a Born tensor is that of the atom at its site's listed position, with a row for each direction of the field. An element's sites are numbered in the structure's order.", "The structure's stability wasn't tested in HSE06.", "The values leave out spin–orbit coupling.", "The remaining notes are on the crystal's structure and ground state.", "The gap in r²SCAN is typically 20 to 30% too narrow, by our tests."], "caution": "Some of these results are doubtful; see the notes after them.", "structure": {"cell": {"a": 14.093, "b": 5.75, "c": 7.21, "beta": 114.62}, "sites": [["Pb", "4i", 0.0186, 0, 0.2633], ["Pb", "4i", 0.3579, 0, 0.8894], ["Se", "4i", 0.3325, 0, 0.3405], ["O", "4g", 0, 0.2465, 0], ["O", "4i", 0.2091, 0, 0.3058], ["O", "4i", 0.4092, 0, 0.5871], ["O", "8j", 0.1458, 0.2686, 0.7718]], "relaxed_in": "r²SCAN", "starting_structure": "a calculated one from the Open Quantum Materials Database"}, "values": {"electronic_permittivity": 3.9, "refractive_index": 1.97, "principal_refractive_indices": [1.934, 1.96, 2.028], "birefringence": 0.094, "reflectance_below_the_gap": 0.107, "electronic_polarisability_Å3_per_formula_unit": 15.6, "electronic_permittivity_tensor": [[3.91, 0, -0.19], [0, 3.84, 0], [-0.19, 0, 3.94]], "born_charges_e": [{"site": "Pb1", "mean": 3.18, "tensor": [[2.99, 0, -0.41], [0, 3.53, 0], [-0.58, 0, 3.02]]}, {"site": "Pb2", "mean": 3.06, "tensor": [[3.33, 0, -0.01], [0, 3.02, 0], [-0.13, 0, 2.84]]}, {"site": "Se", "mean": 3.79, "tensor": [[3.7, 0, -0.49], [0, 3.34, 0], [0.36, 0, 4.34]]}, {"site": "O1", "mean": -2.64, "tensor": [[-2.09, 0, -0.01], [0, -3.21, 0], [-0.01, 0, -2.63]]}, {"site": "O2", "mean": -1.87, "tensor": [[-2.96, 0, -0.31], [0, -1.43, 0], [-0.44, 0, -1.21]]}, {"site": "O3", "mean": -1.85, "tensor": [[-1.22, 0, 0.17], [0, -1.36, 0], [0.16, 0, -2.98]]}, {"site": "O4", "mean": -1.84, "tensor": [[-1.88, -0.52, 0.53], [-0.42, -1.95, 0.19], [0.32, 0.26, -1.69]]}]}, "ground_state": {"method": "r²SCAN", "program": "dft", "energy_above_hull_meV_per_atom": 0, "magnetic_order": "none"}, "notes_on_the_results": {"notes": ["Those differ slightly, which adds to the error of any difference between the runs, and can by itself fail a check.", "The field's k-mesh was a little too coarse. So HSE06's response is corrected by two thirds of the change that r²SCAN shows from that mesh to a converged one, since HSE06's electronic permittivity changed by about that share in our tests. Uncorrected, the mean electronic permittivity is 3.83."]}, "run_times": {"this_property": ["HSE06 single point (16 atoms, 10 k-points): 8 s on 16 vCPUs (AMD EPYC).", "HSE06 DFPT permittivity and Born charges with their ground state (16 atoms, 10 k-points): 7.0 min on 16 vCPUs (AMD EPYC).", "r²SCAN DFPT permittivity and Born charges with their ground state (16 atoms, 10 k-points): 1.9 min on 4 vCPUs (AMD EPYC).", "r²SCAN DFPT permittivity and Born charges with their ground state (16 atoms, 48 k-points, further k-points of its own for the field's response): 19 s on 16 vCPUs (AMD EPYC).", "Together these used 2.1 vCPU-hours."]}}